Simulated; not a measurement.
{"formula": "SrV2F6", "space_group": "P-31m", "property": "lattice thermal conductivity", "of": {"temperature_K": 300}, "method": {"name": "the phonons' Boltzmann equation with three-phonon, four-phonon and isotope scattering but none by spins, and wave-like tunnelling between branches, on forces from r²SCAN+U", "program": "The DFT code, phono3py 4.13 and FourPhonon 1.3, with our own scripts for the force constants", "known_error": "In our test of r²SCAN near 300 K on 44 crystals that are bonded in three dimensions, it lay typically 13% above single crystals' measured values and 50% above polycrystals', and one in ten was off by a factor of 2. None of those was a metal or a magnet, or held hydrogen."}, "notes": ["The crystal is taken as perfectly ordered, and any mixing of its elements on one kind of site, as in a solid solution, would usually lower the conductivity, and greatly if their masses differ widely.", "The conductivity is a mean over directions, for the perfect lattice as it is at 0 K, whether or not that survives to this temperature.", "The force constants were fitted to the forces in 100 randomly displaced supercells, with Born charges found by perturbation theory with PBEsol+U, on the crystal as relaxed in that, with a U of 2.4 eV on V.", "The forces are those of the antiferromagnetic state that was calculated, at 0 K. Heat that the spins carry is left out, and so is their scattering of phonons. That scattering would lower the lattice's part, above all where the spins are disordered. In our test at 300 K, MnF₂, MnO and MnTe, and NiO and Fe₂O₃ with a U, came out at 0.7 to 1.4 times their measured conductivities, but Cr₂O₃ at 3.4 times.", "The strongest bonds set the cubic forces' share, which says little of a loosely held atom.", "The carriers' medians are weighted by the heat that each mode carries, and that of the free path needn't be the product of the other two. These medians follow whichever modes still carry the heat, so more scattering can raise them.", "Branches are counted from the lowest at each wavevector.", "The phonons' mesh has 1,331 wavevectors, and a listed mode's share of the heat is that of all its equivalent wavevectors together. The modes nearest Γ also stand for the longer waves that the mesh misses, so their shares, and those of the lowest frequencies, depend on the mesh.", "Tunnelling between branches is in the conductivity, and is left out of the shares of the heat and of the medians.", "The heat capacity and the diffusivity too are the vibrations' alone.", "Wavevectors q are in the reciprocal axes of the conventional cell.", "The remaining notes are on the crystal's structure and ground state.", "In our tests on five chlorides and bromides, the gap in r²SCAN with a U was up to 1.5 eV too narrow. We have tested no fluoride, whose gap may be several eV too narrow.", "r²SCAN+U can choose the wrong magnetic order, or give one to a crystal that really has none."], "values": {"conductivity_W_per_m_K": 3.7, "conductivity_by_axis_W_per_m_K": {"a": 3.7, "b": 3.7, "c": 3.9}, "isotopically_pure_conductivity_W_per_m_K": 3.7, "conductivity_in_100_nm_grains_W_per_m_K": 2.9, "conductivity_by_axis_within_one_100_nm_grain_W_per_m_K": {"a": 2.9, "b": 2.9, "c": 3.1}, "frequency_below_which_heat_is_carried_in_100_nm_grains_cm-1": {"50%": 66, "90%": 160}, "percent_of_heat_by_the_lowest_three_branches_in_100_nm_grains": 68, "lattice_thermal_diffusivity_mm2_per_s": 1.6, "isochoric_heat_capacity_MJ_per_m3_K": 2.41, "heat_carriers": {"median_free_path_nm": 17, "median_speed_km_per_s": 2.3, "median_lifetime_ps": 6.1, "percent_of_heat_capacity_that_carries_half_the_heat": 1.6}, "frequency_below_which_heat_is_carried_cm-1": {"50%": 55, "90%": 142}, "percent_of_heat_by_frequency_cm-1": {"0 to 25": 14, "25 to 50": 30, "50 to 75": 23, "75 to 100": 13, "100 to 125": 8, "125 to 150": 4, "150 to 175": 2, "175 to 200": 2, "200 to 225": 1, "over 225": 4}, "percent_of_heat_by_branch": {"1": 27, "2": 26, "3": 22, "4": 6, "5": 4, "6": 3, "7 to 27": 12}, "modes_that_carry_the_most_heat": [{"branch": 3, "at": "q = (1/11, 0, 0)", "equivalent_wavevectors": 6, "frequency_cm-1": 32, "speed_km_per_s": 4.9, "lifetime_ps": 26, "percent_of_heat": 4.7}, {"branch": 1, "at": "q = (1/11, 0, 1/11)", "equivalent_wavevectors": 12, "frequency_cm-1": 16, "speed_km_per_s": 2.1, "lifetime_ps": 63, "percent_of_heat": 3.5}, {"branch": 3, "at": "q = (1/11, 0, 1/11)", "equivalent_wavevectors": 12, "frequency_cm-1": 45, "speed_km_per_s": 4.8, "lifetime_ps": 12, "percent_of_heat": 3.4}, {"branch": 2, "at": "q = (1/11, 0, 1/11)", "equivalent_wavevectors": 12, "frequency_cm-1": 22, "speed_km_per_s": 3.0, "lifetime_ps": 29, "percent_of_heat": 3.3}, {"branch": 2, "at": "q = (1/11, 0, 0)", "equivalent_wavevectors": 6, "frequency_cm-1": 20, "speed_km_per_s": 3.0, "lifetime_ps": 37, "percent_of_heat": 2.5}, {"branch": 1, "at": "q = (1/11, 0, 0)", "equivalent_wavevectors": 6, "frequency_cm-1": 13, "speed_km_per_s": 2.0, "lifetime_ps": 59, "percent_of_heat": 1.8}, {"branch": 1, "at": "q = (1/11, 0, 2/11)", "equivalent_wavevectors": 12, "frequency_cm-1": 27, "speed_km_per_s": 2.9, "lifetime_ps": 18, "percent_of_heat": 1.5}, {"branch": 2, "at": "q = (2/11, 0, 1/11)", "equivalent_wavevectors": 12, "frequency_cm-1": 35, "speed_km_per_s": 3.0, "lifetime_ps": 18, "percent_of_heat": 1.5}], "heat_capacity_weighted_anharmonic_linewidth_percent_of_frequency": 2.6, "cubic_forces_at_classical_thermal_displacements_percent_of_harmonic": 23, "four_phonon_percent_of_heat_carrying_phonons_scattering": 11, "tunnelling_percent_of_conductivity": 8}, "structure": {"cell": {"a": 5.397, "c": 5.287}, "sites": [["Sr", "1a", 0, 0, 0], ["V", "2d", "1/3", "2/3", 0.5], ["F", "6k", 0.3543, 0, 0.2833]], "relaxed_in": "r²SCAN+U (U = 1 eV on V)", "starting_structure": "a calculated one from the Alexandria database"}, "ground_state": {"method": "r²SCAN+U", "program": "dft", "energy_above_hull_meV_per_atom": 28, "magnetic_order": "antiferromagnetic"}, "notes_on_the_results": {"notes": ["The conductivity would be 13% higher without four-phonon scattering, and unchanged in the relaxation-time approximation.", "Our own correction for the longest sound waves, which phono3py's mesh samples poorly, gives 9% of the conductivity.", "The grains' walls are taken to scatter every phonon. The conductivity in grains includes 0.29 W/(m K) of tunnelling, which was calculated again with the walls' scattering added to the modes' widths. The values by axis within one grain include tunnelling.", "Tunnelling isn't calculated again for the mean values without four-phonon scattering and with one isotope of each element, but is held at 0.29 W/(m K).", "By the fitted force constants, the lowest optical mode at Γ is 99 cm⁻¹, with 69% of its kinetic energy on F and 31% on Sr; and the lowest mode of the waves that double the cell, at L, is 40 cm⁻¹, moving the atoms mostly perpendicular to c, with 40% of its kinetic energy on Sr, 37% on F and 23% on V. Under 40 cm⁻¹ the fit can be off by tens of cm⁻¹, and can hide a weak instability. A mode can be low because its atoms are heavy, so these shares needn't show which atom is held most loosely.", "A separate calculation of its harmonic spectrum, by frozen waves, found no imaginary mode at its own wavevectors."]}, "run_times": {"this_property": ["Drawing of randomly displaced supercells: 1 s on 4 vCPUs (AMD EPYC).", "r²SCAN+U single point, 82 runs (spin-polarised): from 7 s (36 atoms, 2×2×2 k-mesh) to 31 s (45 atoms, 16 k-points) on 16 vCPUs, summing to 21 min.", "r²SCAN+U single point, 22 runs (spin-polarised): from 20 s (27 atoms, 2×2×2 k-mesh) to 29 s (27 atoms, 12 k-points) on 4 vCPUs (AMD EPYC), summing to 9.2 min.", "PBEsol+U single point, 2 runs (9 atoms, spin-polarised): 8 s (81 k-points) and 13 s (7×7×7 k-mesh) on 4 vCPUs (AMD EPYC).", "PBEsol+U relaxation (9 atoms, 81 k-points, spin-polarised, 5 steps): 12 s on 4 vCPUs (AMD EPYC).", "PBEsol+U single point with band energies, 2 runs (9 atoms, 7×7×7 k-mesh, spin-polarised): 14 s (bands at 6 k-points) and 23 s (bands at 66 k-points) on 4 vCPUs (AMD EPYC).", "PBEsol+U DFPT permittivity and Born charges with their ground state (9 atoms, 5×5×5 k-mesh, further k-points of its own for the field's response, spin-polarised): 11 s on 16 vCPUs (AMD EPYC).", "phono3py and FourPhonon, phonon Boltzmann transport with three-phonon scattering and randomly sampled four-phonon processes, after a fit of force constants to given forces (9 atoms, 1,331 three-phonon q-points): 4.8 min on 16 vCPUs (AMD EPYC).", "Together these used 7.5 vCPU-hours."]}}